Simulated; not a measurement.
{"formula": "AuSeBr", "space_group": "Pnma", "property": "band gap", "method": {"name": "HSE06, without phonons or spin–orbit coupling, but for the values that name the coupling", "program": "dft", "known_error": "In our tests on 150 semiconductors to which it gave 1 to 4 eV, HSE06 missed the measured gap by 0.3 eV on average, and was up to about 1 eV too narrow in ionic ones."}, "notes": ["HSE06's band edges were sought on its k-mesh, at points where the ground state's bands lie at or near their edges, and where its own levels pointed to a narrower gap. So a place that symmetry doesn't fix is usually taken from those bands, and is only rough.", "The change that spin–orbit coupling makes to the gap is from HSE06 made self-consistent with it.", "Coordinates of k are in the reciprocal axes of the conventional cell."], "values": {"band_gap_eV": 1.11, "gap_type": "indirect", "valence_top_at": "Γ", "conduction_bottom_at": "near k = (0, 0, 0.47)", "least_direct_gap_eV": 1.59, "least_direct_gap_at": "near k = (0, 0, 0.47)", "band_gap_with_spin_orbit_eV": 1.13, "least_direct_gap_with_spin_orbit_eV": 1.61}, "structure": {"cell": {"a": 6.8, "b": 12.202, "c": 7.477}, "sites": [["Au", "4c", 0.0855, 0.25, 0.1415], ["Au", "4c", 0.3328, 0.25, 0.7496], ["Se", "8d", 0.0825, 0.1236, 0.8842], ["Br", "8d", 0.0859, 0.1034, 0.3726]], "relaxed_in": "r²SCAN+rVV10", "starting_structure": "a measured one from the Crystallography Open Database"}, "ground_state": {"method": "r²SCAN+rVV10", "program": "dft", "energy_above_hull_meV_per_atom": 0, "band_gap_eV": 0.8, "band_gap_with_spin_orbit_eV": 0.8, "magnetic_order": "none"}, "run_times": {"this_property": ["HSE06 single point with band energies (24 atoms, 24 k-points, bands at 7 k-points): 49 s on 32 vCPUs (AMD EPYC).", "HSE06 single point with band energies (24 atoms, 8 k-points, bands at 1 k-point): 29 s on 16 vCPUs (AMD EPYC).", "HSE06+SOC single point with band energies (24 atoms, 8 k-points, bands at 1 k-point): 1.9 min on 32 vCPUs (AMD EPYC).", "Together these used 94 vCPU-minutes."]}}